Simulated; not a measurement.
{"material": "Tl(0001) on Ti-ended Ti₂AlN(0001) (211 MAX structure)", "family": "metal films on conducting carbides and nitrides", "design": {"metal": "Tl(0001)", "substrate": "Ti2AlN(0001):Ti"}, "interface": "Tl(0001) on Ti-ended Ti₂AlN(0001) (211 MAX structure)", "metal_structure": "hcp", "model": "A clean film on a clean face, at 0 K. It is strained to a common cell with at least six of its atoms to a layer, and never to a smaller one or a multiple of that, even where the two lattices match, so it usually meets the face at many different sites. The work of adhesion is the work to part them, or twice the metal's surface energy if that is less. The contact angle follows from it by the Young–Dupré equation.", "method": "r²SCAN+rVV10 with PAW at 450 eV, in the DFT code. The learned potential PET-MAD searched for the face's reconstruction and the film's placing, and DFT relaxed the lowest that it found, with the ceramic's lower half held and the film's outer layers rigid. There is no dipole correction. Each material's crystal and surface energy, and an insulator's band edges, were calculated once beforehand, and aren't among this design's timed runs.", "check_against_measurements": {"summary": "The work of adhesion was compared with published wetting, mostly read at second hand (Samsonov 1980, Xiao 1996, Nicholas 1998, Frage 2002, and others). Nearly all is of liquid drops, whose works were divided by 0.78, the median ratio of the liquids' measured tensions to the calculated surface energies. Only six pairs on these crystals were scored, too few for a verdict. Changes between Ag, Cu, Co and Ni on TiN were 0.89 J/m² off, against 1.68 for predicting none. The one change of substrate was 2.7 J/m² off, against a single doubtful angle for Co on ZrN, so the least change is supported only for a change of metal. On TiN and TiC, Ag, Cu, Co and Sn came out 0.5 to 1.2 J/m² too high. Pairs that reacted in the laboratory or were disputed were left out, though some are allowed here, such as Co on TiC. The angle was not scored, and the height is unchecked. Those six are all on the rock salt structure. Two that were found later, Cu on Mo₂C and Ag on Ti₂SnC, were missed by 0.1 and 0.2 J/m². The second was calculated to wet fully, so its value is just twice silver's surface energy. The other structures are unchecked, as are films of Sb, Bi and compounds.", "properties": {"work of adhesion": {"bar": "missed, with an error in a change of 1.30 J/m² where at most 0.45 was allowed, on 4 independent changes where 8 were needed", "least_change_taken_as_resolved": "1.5 J/m²"}}}, "warnings": ["This face's ending names its highest atoms, or an ionic crystal's highest cation, which needn't make up its whole outer plane."], "work_of_adhesion_J_per_m2": 0.94, "work_to_part_J_per_m2": 2.34, "work_to_part_before_sides_relax_J_per_m2": 2.5, "work_to_part_by_PET_MAD_J_per_m2": 2.23, "contact_angle_degrees": 0, "metal_surface_energy_J_per_m2": 0.47, "ceramic_surface_energy_mean_of_both_faces_J_per_m2": 2.55, "first_layer_above_highest_ceramic_atom_angstrom": 2.43, "first_layer_to_nearest_ceramic_atom": {"Tl–Al": {"least_angstrom": 7.12, "mean_angstrom": 7.16}, "Tl–Ti": {"least_angstrom": 2.76, "mean_angstrom": 2.85}, "Tl–N": {"least_angstrom": 3.62, "mean_angstrom": 3.76}}, "in_the_top_angstrom_of_a_cell_of_the_bare_face": "1 Ti", "area_angstrom2": 99.4, "film_principal_strains": [0.0234, 0.0234], "angle_as_laid_between_film_shortest_in_plane_bond_and_face_shortest_repeat_degrees": 13.9, "k_mesh": [3, 3, 1], "crystals": ["Ti₂AlN is indexed in P63/mmc, with a = 2.971 Å, c = 13.601 Å, as DFT relaxed it. It started from the Materials Project's entry mp-4978, which PET-MAD relaxed first."], "structure_relaxed_by_PET_MAD": {"cell_angstrom": [[-7.427, -7.719, 0.0], [2.971, -10.292, 0.0], [0.0, 0.0, 33.066]], "elements": ["Al", "Al", "Al", "Al", "Al", "Al", "Al", "Al", "Al", "Al", "Al", "Al", "Al", "Ti", "Ti", "Ti", "Ti", "Ti", "Ti", "Ti", "Ti", "Ti", "Ti", "Ti", "Ti", "Ti", "N", "N", "N", "N", "N", "N", "N", "N", "N", "N", "N", "N", "N", "Ti", "Ti", "Ti", "Ti", "Ti", "Ti", "Ti", "Ti", "Ti", "Ti", "Ti", "Ti", "Ti", "Al", "Al", "Al", "Al", "Al", "Al", "Al", "Al", "Al", "Al", "Al", "Al", "Al", "Ti", "Ti", "Ti", "Ti", "Ti", "Ti", "Ti", "Ti", "Ti", "Ti", "Ti", "Ti", "Ti", "N", "N", "N", "N", "N", "N", "N", "N", "N", "N", "N", "N", "N", "Ti", "Ti", "Ti", "Ti", "Ti", "Ti", "Ti", "Ti", "Ti", "Ti", "Ti", "Ti", "Ti", "Tl", "Tl", "Tl", "Tl", "Tl", "Tl", "Tl", "Tl", "Tl", "Tl", "Tl", "Tl", "Tl", "Tl", "Tl", "Tl", "Tl", "Tl", "Tl", "Tl", "Tl", "Tl", "Tl", "Tl", "Tl", "Tl", "Tl", "Tl", "Tl", "Tl", "Tl", "Tl", "Tl", "Tl", "Tl", "Tl"], "positions_angstrom": [[-2.971, -13.722, 5.5], [-4.456, -11.149, 5.5], [-5.942, -8.576, 5.5], [-1.485, -11.149, 5.5], [-2.971, -8.576, 5.5], [-4.456, -6.004, 5.5], [0.0, -8.576, 5.5], [-1.485, -6.004, 5.5], [-2.971, -3.431, 5.5], [1.486, -6.004, 5.5], [0.0, -3.431, 5.5], [1.486, -11.149, 5.5], [-4.456, -16.295, 5.5], [-1.485, -14.58, 7.725], [-2.971, -12.007, 7.725], [-4.456, -9.434, 7.725], [0.0, -12.007, 7.725], [-1.485, -9.434, 7.725], [-2.971, -6.861, 7.725], [1.486, -9.434, 7.725], [0.0, -6.861, 7.725], [-1.485, -4.288, 7.725], [-4.456, -14.58, 7.725], [-5.942, -12.007, 7.725], [0.0, -1.715, 7.725], [-5.942, -6.861, 7.725], [-2.971, -15.438, 8.906], [-4.456, -12.865, 8.906], [-5.942, -10.292, 8.906], [-1.485, -12.865, 8.906], [-2.971, -10.292, 8.906], [-4.456, -7.719, 8.906], [0.0, -10.292, 8.906], [-1.485, -7.719, 8.906], [-2.971, -5.146, 8.906], [1.486, -7.719, 8.906], [0.0, -5.146, 8.906], [-1.485, -2.573, 8.906], [0.0, -0.0, 8.906], [-2.971, -13.722, 10.068], [-4.456, -11.149, 10.068], [-5.942, -8.576, 10.068], [-1.485, -11.149, 10.068], [-2.971, -8.576, 10.068], [-4.456, -6.003, 10.068], [0.0, -8.576, 10.068], [-1.485, -6.003, 10.068], [-2.971, -3.43, 10.068], [1.486, -6.003, 10.068], [0.0, -3.43, 10.068], [1.486, -11.149, 10.068], [-4.456, -16.295, 10.068], [-1.48, -14.578, 12.297], [-2.966, -12.007, 12.296], [-4.456, -9.435, 12.294], [0.007, -12.007, 12.299], [-1.48, -9.434, 12.294], [-2.969, -6.859, 12.294], [1.486, -9.436, 12.298], [0.003, -6.859, 12.296], [-1.482, -4.281, 12.298], [-4.454, -14.579, 12.297], [-5.941, -12.004, 12.298], [-0.003, -1.716, 12.298], [-5.943, -6.862, 12.296], [-2.962, -13.728, 14.538], [-4.445, -11.156, 14.535], [-5.946, -8.59, 14.537], [-1.469, -11.154, 14.541], [-2.967, -8.58, 14.529], [-4.457, -6.012, 14.532], [0.003, -8.576, 14.538], [-1.486, -5.996, 14.538], [-2.96, -3.431, 14.551], [1.491, -6.004, 14.539], [0.003, -3.43, 14.553], [1.488, -11.158, 14.554], [-4.458, -16.302, 14.539], [-2.98, -15.449, 15.67], [-4.438, -12.875, 15.672], [-5.931, -10.305, 15.693], [-1.47, -12.868, 15.694], [-2.946, -10.3, 15.673], [-4.469, -7.738, 15.667], [0.007, -10.284, 15.7], [-1.489, -7.699, 15.668], [-2.977, -5.148, 15.69], [1.489, -7.708, 15.675], [0.002, -5.142, 15.691], [-1.479, -2.577, 15.73], [2.967, -10.301, 15.694], [-1.499, -14.593, 16.836], [-2.946, -12.01, 16.846], [-4.437, -9.461, 16.819], [0.003, -11.994, 16.874], [-1.482, -9.407, 16.826], [-3.002, -6.869, 16.822], [1.486, -9.418, 16.848], [-0.01, -6.852, 16.846], [-1.492, -4.304, 16.868], [-4.452, -14.584, 16.866], [-5.921, -12.026, 16.844], [0.019, -1.726, 16.869], [-5.948, -6.882, 16.842], [-6.22, -15.391, 19.369], [-7.354, -11.535, 19.334], [-5.596, -18.619, 19.344], [-4.266, -12.543, 19.377], [-5.112, -8.628, 19.388], [-2.834, -15.72, 19.358], [-9.089, -18.273, 19.38], [-9.336, -14.46, 19.389], [-7.73, -21.401, 19.319], [-7.175, -17.29, 21.938], [-7.854, -13.787, 22.022], [-6.07, -20.698, 21.96], [-4.554, -14.697, 22.013], [-5.565, -11.166, 21.991], [-3.721, -18.041, 21.99], [-9.587, -20.02, 21.989], [-10.515, -16.45, 21.936], [-8.42, -23.362, 21.949], [-7.116, -15.469, 24.807], [-8.107, -12.039, 24.807], [-6.126, -18.9, 24.807], [-4.64, -12.896, 24.807], [-5.631, -9.466, 24.807], [-3.65, -16.327, 24.807], [-9.592, -18.042, 24.807], [-10.582, -14.612, 24.807], [-8.602, -21.472, 24.807], [-7.611, -17.47, 27.566], [-8.602, -14.04, 27.566], [-6.621, -20.901, 27.566], [-5.136, -14.897, 27.566], [-6.126, -11.467, 27.566], [-4.145, -18.328, 27.566], [-10.087, -20.043, 27.566], [-11.077, -16.613, 27.566], [-9.097, -23.474, 27.566]]}, "structure_relaxed_by_DFT": {"cell_angstrom": [[-7.427, -7.719, 0.0], [2.971, -10.292, 0.0], [0.0, 0.0, 33.066]], "elements": ["Al", "Al", "Al", "Al", "Al", "Al", "Al", "Al", "Al", "Al", "Al", "Al", "Al", "Ti", "Ti", "Ti", "Ti", "Ti", "Ti", "Ti", "Ti", "Ti", "Ti", "Ti", "Ti", "Ti", "N", "N", "N", "N", "N", "N", "N", "N", "N", "N", "N", "N", "N", "Ti", "Ti", "Ti", "Ti", "Ti", "Ti", "Ti", "Ti", "Ti", "Ti", "Ti", "Ti", "Ti", "Al", "Al", "Al", "Al", "Al", "Al", "Al", "Al", "Al", "Al", "Al", "Al", "Al", "Ti", "Ti", "Ti", "Ti", "Ti", "Ti", "Ti", "Ti", "Ti", "Ti", "Ti", "Ti", "Ti", "N", "N", "N", "N", "N", "N", "N", "N", "N", "N", "N", "N", "N", "Ti", "Ti", "Ti", "Ti", "Ti", "Ti", "Ti", "Ti", "Ti", "Ti", "Ti", "Ti", "Ti", "Tl", "Tl", "Tl", "Tl", "Tl", "Tl", "Tl", "Tl", "Tl", "Tl", "Tl", "Tl", "Tl", "Tl", "Tl", "Tl", "Tl", "Tl", "Tl", "Tl", "Tl", "Tl", "Tl", "Tl", "Tl", "Tl", "Tl", "Tl", "Tl", "Tl", "Tl", "Tl", "Tl", "Tl", "Tl", "Tl"], "positions_angstrom": [[-2.971, -13.722, 5.5], [-4.456, -11.149, 5.5], [-5.942, -8.576, 5.5], [-1.485, -11.149, 5.5], [-2.971, -8.576, 5.5], [-4.456, -6.004, 5.5], [0.0, -8.576, 5.5], [-1.485, -6.004, 5.5], [-2.971, -3.431, 5.5], [1.486, -6.004, 5.5], [0.0, -3.431, 5.5], [1.486, -11.149, 5.5], [-4.456, -16.295, 5.5], [-1.485, -14.58, 7.725], [-2.971, -12.007, 7.725], [-4.456, -9.434, 7.725], [0.0, -12.007, 7.725], [-1.485, -9.434, 7.725], [-2.971, -6.861, 7.725], [1.486, -9.434, 7.725], [0.0, -6.861, 7.725], [-1.485, -4.288, 7.725], [-4.456, -14.58, 7.725], [-5.942, -12.007, 7.725], [0.0, -1.715, 7.725], [-5.942, -6.861, 7.725], [-2.971, -15.438, 8.906], [-4.456, -12.865, 8.906], [-5.942, -10.292, 8.906], [-1.485, -12.865, 8.906], [-2.971, -10.292, 8.906], [-4.456, -7.719, 8.906], [0.0, -10.292, 8.906], [-1.485, -7.719, 8.906], [-2.971, -5.146, 8.906], [1.486, -7.719, 8.906], [0.0, -5.146, 8.906], [-1.485, -2.573, 8.906], [0.0, -0.0, 8.906], [-2.971, -13.722, 10.068], [-4.456, -11.149, 10.068], [-5.942, -8.576, 10.068], [-1.485, -11.149, 10.068], [-2.971, -8.576, 10.068], [-4.456, -6.003, 10.068], [0.0, -8.576, 10.068], [-1.485, -6.003, 10.068], [-2.971, -3.43, 10.068], [1.486, -6.003, 10.068], [0.0, -3.43, 10.068], [1.486, -11.149, 10.068], [-4.456, -16.295, 10.068], [-1.478, -14.576, 12.306], [-2.966, -12.009, 12.304], [-4.46, -9.435, 12.3], [0.006, -12.012, 12.306], [-1.48, -9.437, 12.3], [-2.968, -6.855, 12.3], [1.485, -9.44, 12.306], [0.002, -6.856, 12.304], [-1.483, -4.281, 12.306], [-4.455, -14.578, 12.307], [-5.947, -12.002, 12.306], [-0.008, -1.717, 12.305], [-5.946, -6.86, 12.302], [-2.964, -13.722, 14.554], [-4.452, -11.153, 14.542], [-5.953, -8.581, 14.541], [-1.471, -11.155, 14.546], [-2.968, -8.576, 14.525], [-4.459, -6.0, 14.539], [0.003, -8.572, 14.544], [-1.483, -5.989, 14.544], [-2.961, -3.427, 14.566], [1.487, -5.997, 14.555], [-0.004, -3.426, 14.567], [1.485, -11.155, 14.566], [-4.46, -16.295, 14.553], [-2.982, -15.441, 15.708], [-4.444, -12.869, 15.712], [-5.932, -10.297, 15.725], [-1.475, -12.867, 15.734], [-2.948, -10.298, 15.696], [-4.473, -7.731, 15.689], [0.002, -10.282, 15.728], [-1.49, -7.696, 15.695], [-2.977, -5.149, 15.726], [1.487, -7.704, 15.712], [0.002, -5.138, 15.733], [-1.481, -2.573, 15.761], [2.965, -10.294, 15.728], [-1.498, -14.594, 16.867], [-2.95, -12.002, 16.862], [-4.428, -9.452, 16.823], [0.003, -11.99, 16.894], [-1.482, -9.398, 16.836], [-3.006, -6.875, 16.825], [1.479, -9.413, 16.868], [-0.01, -6.848, 16.864], [-1.495, -4.3, 16.894], [-4.454, -14.576, 16.894], [-5.92, -12.009, 16.872], [0.022, -1.716, 16.892], [-5.951, -6.874, 16.856], [-6.196, -15.421, 19.323], [-7.391, -11.542, 19.329], [-5.631, -18.64, 19.329], [-4.322, -12.534, 19.327], [-5.194, -8.568, 19.327], [-2.837, -15.647, 19.322], [-9.143, -18.315, 19.335], [-9.31, -14.457, 19.343], [-7.708, -21.38, 19.319], [-7.186, -17.285, 21.891], [-7.802, -13.767, 21.944], [-6.064, -20.699, 21.969], [-4.543, -14.702, 21.966], [-5.514, -11.136, 21.924], [-3.727, -18.041, 21.956], [-9.575, -20.048, 21.936], [-10.49, -16.442, 21.788], [-8.404, -23.388, 21.885], [-7.111, -15.465, 24.671], [-8.101, -12.034, 24.671], [-6.12, -18.895, 24.671], [-4.635, -12.892, 24.671], [-5.625, -9.461, 24.671], [-3.644, -16.322, 24.671], [-9.586, -18.038, 24.671], [-10.577, -14.607, 24.671], [-8.596, -21.468, 24.671], [-7.606, -17.466, 27.429], [-8.596, -14.035, 27.429], [-6.615, -20.896, 27.429], [-5.13, -14.893, 27.429], [-6.12, -11.462, 27.429], [-4.14, -18.324, 27.429], [-10.082, -20.039, 27.429], [-11.072, -16.608, 27.429], [-9.091, -23.469, 27.429]]}, "work_of_adhesion_is_capped": "The calculated work to part is larger than the metal's own work of cohesion, so the work of adhesion is the latter. The work to part is the interface's, and a margin of under about 0.1 J/m² doesn't settle which would break first.", "run_times": ["search of a film's placings with PET-MAD (140 atoms): 53 s on 16 vCPUs (AMD EPYC).", "r²SCAN+rVV10 relaxation of a slab, 5 runs (36 to 140 atoms): 51 to 228 s each on 16 vCPUs (AMD EPYC, Intel Xeon)."]}